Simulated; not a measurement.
{"series": "Binding of C₄H₅NO₄²⁻, to give M(II) with 1 × L-aspartate, at a net charge of 0", "what_changes": "the element M", "about": "These values are gathered from the members' own records, and the series may have further members that aren't given here. A pair of members is compared in the methods that have both. The methods disagree on it if two put it in opposite orders, each by more than any stated margin, and it's otherwise too close to tell if one is within that margin. Signs are counted likewise. A percentage is null where the mean size is within the margin. Agreement between methods doesn't show that they're right.", "quantities": [{"quantity": "log₁₀ K of binding, with 12 outer waters", "methods_and_checks": ["Single points in def2-TZVPD and SMD water, with any CCSD(T) in a local approximation (DLPNO) and near its basis limit, on B3LYP-D4's structures and vibrations of the lowest forms that a learned potential proposed, at 25 °C. Any CCSD(T) has ωB97M-V's outer waters. All methods share their arrangements, which scatter by about 6 kJ/mol a solute, so small differences between members may be chance. Against 553 binding constants that were measured, or follow from measured constants, ωB97M-V's values with 12 outer waters were 2.5 powers of ten off on average (50% of their mean size), with a mean error of +1.8. The other methods' average misses were: PBE0-D3(BJ) 3.3, r²SCAN-D4 2.9, CCSD(T) 2.5 (on 131). Between like-charged cases that differ only in the ion or the ligand, the 2741 changes were off by 67% of their measured mean size, and 92% of the 1754 of a power of ten or more had the right sign. Within one oxidation state, the 2708 changes were off by 67% of their measured mean size, and 92% of the 1736 of a power of ten or more had the right sign. The check of ωB97M-V, whose marks were 2 powers of ten, 50% and 85%, was missed."], "members": [{"member": "Co", "note": "[Co(H₂O)₆]²⁺ + C₄H₅NO₄²⁻ ⇌ [Co(C₄H₅NO₄)(H₂O)₃] + 3 H₂O.", "ωB97M-V": 13.4, "PBE0-D3(BJ)": 15.7, "r²SCAN-D4": 15.3}, {"member": "Ni", "note": "[Ni(H₂O)₆]²⁺ + C₄H₅NO₄²⁻ ⇌ [Ni(C₄H₅NO₄)(H₂O)₃] + 3 H₂O.", "ωB97M-V": 13.5, "PBE0-D3(BJ)": 15.2, "r²SCAN-D4": 15.4}, {"member": "Cu", "note": "[Cu(H₂O)₆]²⁺ + C₄H₅NO₄²⁻ ⇌ [Cu(C₄H₅NO₄)(H₂O)₂] + 4 H₂O.", "ωB97M-V": 14.4, "PBE0-D3(BJ)": 18.4, "r²SCAN-D4": 16.9}, {"member": "Zn", "note": "[Zn(H₂O)₆]²⁺ + C₄H₅NO₄²⁻ ⇌ [Zn(C₄H₅NO₄)(H₂O)₃] + 3 H₂O.", "ωB97M-V": 9.6, "PBE0-D3(BJ)": 11.9, "r²SCAN-D4": 10.4, "CCSD(T)": 11.3}], "agreement": {"margin": 0.5, "all methods": {"on_each_member's_sign": {"agree": 4, "disagree": 0}, "on_each_pair's_order": {"agree": 5, "disagree": 0, "too_close_to_tell": 1}}, "PBE0-D3(BJ) against ωB97M-V": {"on_each_member's_sign": {"agree": 4, "disagree": 0}, "on_each_pair's_order": {"agree": 5, "disagree": 0, "too_close_to_tell": 1}, "mean_difference": 2.57, "mean_absolute_difference_as_percent_of_the_mean_size": 20.2, "mean_absolute_difference_in_changes_between_members_as_percent_of_their_mean_size": 47.6}, "r²SCAN-D4 against ωB97M-V": {"on_each_member's_sign": {"agree": 4, "disagree": 0}, "on_each_pair's_order": {"agree": 5, "disagree": 0, "too_close_to_tell": 1}, "mean_difference": 1.77, "mean_absolute_difference_as_percent_of_the_mean_size": 13.9, "mean_absolute_difference_in_changes_between_members_as_percent_of_their_mean_size": 35.2}}}, {"quantity": "log₁₀ K of binding, with no outer waters", "methods_and_checks": ["Single points in def2-TZVPD and SMD water, with any CCSD(T) in a local approximation (DLPNO) and near its basis limit, on B3LYP-D4's structures and vibrations of the lowest forms that a learned potential proposed, at 25 °C. Each species' form was chosen by ωB97M-V, allowing for outer waters, and so needn't be its lowest without them, or in another method. Against 553 binding constants that were measured, or follow from measured constants, ωB97M-V's values with no outer waters were 9.3 powers of ten off on average (185% of their mean size), with a mean error of +9.3. The other methods' average misses were: PBE0-D3(BJ) 10.0, r²SCAN-D4 10.1, LC-ωPBE-D3(BJ) 10.4, CCSD(T) 9.1 (on 188). Between like-charged cases that differ only in the ion or the ligand, the 2741 changes were off by 121% of their measured mean size, and 93% of the 1754 of a power of ten or more had the right sign. Within one oxidation state, the 2708 changes were off by 120% of their measured mean size, and 93% of the 1736 of a power of ten or more had the right sign. The check of ωB97M-V, whose marks were 2 powers of ten, 50% and 85%, was missed."], "members": [{"member": "Co", "note": "[Co(H₂O)₆]²⁺ + C₄H₅NO₄²⁻ ⇌ [Co(C₄H₅NO₄)(H₂O)₃] + 3 H₂O.", "ωB97M-V": 20.2, "PBE0-D3(BJ)": 21.0, "r²SCAN-D4": 20.9, "LC-ωPBE-D3(BJ)": 22.3}, {"member": "Ni", "note": "[Ni(H₂O)₆]²⁺ + C₄H₅NO₄²⁻ ⇌ [Ni(C₄H₅NO₄)(H₂O)₃] + 3 H₂O.", "ωB97M-V": 22.6, "PBE0-D3(BJ)": 23.3, "r²SCAN-D4": 23.4, "LC-ωPBE-D3(BJ)": 24.8}, {"member": "Cu", "note": "[Cu(H₂O)₆]²⁺ + C₄H₅NO₄²⁻ ⇌ [Cu(C₄H₅NO₄)(H₂O)₂] + 4 H₂O.", "ωB97M-V": 21.5, "PBE0-D3(BJ)": 23.1, "r²SCAN-D4": 23.5, "LC-ωPBE-D3(BJ)": 24.9}, {"member": "Zn", "note": "[Zn(H₂O)₆]²⁺ + C₄H₅NO₄²⁻ ⇌ [Zn(C₄H₅NO₄)(H₂O)₃] + 3 H₂O.", "ωB97M-V": 19.0, "PBE0-D3(BJ)": 19.7, "r²SCAN-D4": 18.9, "LC-ωPBE-D3(BJ)": 20.9, "CCSD(T)": 20.7}], "agreement": {"margin": 0.5, "all methods": {"on_each_member's_sign": {"agree": 4, "disagree": 0}, "on_each_pair's_order": {"agree": 5, "disagree": 0, "too_close_to_tell": 1}}, "PBE0-D3(BJ) against ωB97M-V": {"on_each_member's_sign": {"agree": 4, "disagree": 0}, "on_each_pair's_order": {"agree": 5, "disagree": 0, "too_close_to_tell": 1}, "mean_difference": 0.95, "mean_absolute_difference_as_percent_of_the_mean_size": 4.6, "mean_absolute_difference_in_changes_between_members_as_percent_of_their_mean_size": 23.1}, "r²SCAN-D4 against ωB97M-V": {"on_each_member's_sign": {"agree": 4, "disagree": 0}, "on_each_pair's_order": {"agree": 5, "disagree": 0, "too_close_to_tell": 1}, "mean_difference": 0.85, "mean_absolute_difference_as_percent_of_the_mean_size": 4.3, "mean_absolute_difference_in_changes_between_members_as_percent_of_their_mean_size": 52.9}, "LC-ωPBE-D3(BJ) against ωB97M-V": {"on_each_member's_sign": {"agree": 4, "disagree": 0}, "on_each_pair's_order": {"agree": 5, "disagree": 0, "too_close_to_tell": 1}, "mean_difference": 2.4, "mean_absolute_difference_as_percent_of_the_mean_size": 11.5, "mean_absolute_difference_in_changes_between_members_as_percent_of_their_mean_size": 38.0}}}, {"quantity": "the product's shortest bond from the centre to that ligand, in Å", "methods_and_checks": ["B3LYP-D4 in C-PCM water, with no outer waters. Each species' form was chosen by ωB97M-V, allowing for outer waters, and so needn't be its lowest without them, or in another method."], "members": [{"member": "Co", "note": "In [Co(C₄H₅NO₄)(H₂O)₃].", "B3LYP-D4": 2.068}, {"member": "Ni", "note": "In [Ni(C₄H₅NO₄)(H₂O)₃].", "B3LYP-D4": 2.041}, {"member": "Cu", "note": "In [Cu(C₄H₅NO₄)(H₂O)₂].", "B3LYP-D4": 1.954}, {"member": "Zn", "note": "In [Zn(C₄H₅NO₄)(H₂O)₃].", "B3LYP-D4": 2.079}]}]}